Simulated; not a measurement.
{"fragment": "AlBrI", "formula": "AlBrI", "face": "Al₃Sc(111)", "about": "Part of a network of reactions for the thermal atomic layer deposition of Al3Sc on itself. The slab was cut from the crystal at rev-vdW-DF2's lattice (a = 4.094 Å), and is 7.3 Å thick, with its lowest 50% of atoms held and Al and Sc outermost. In rev-vdW-DF2 it had the lowest surface energy of 9 endings of 5 low-index faces that aren't polar, each in its smallest cell, at chemical potentials midway between those of the film's equilibria with its two neighbouring solids. In rev-vdW-DF2's tests of this slab with Cl, CO and an adatom, a finer k-mesh than the energies' moved an energy of adsorption by up to 0.03 eV (2.3%), a wider cell (where the site was the same) by 0.04 eV (2.8%), and more held layers by 0.11 eV (7.6%), where the percentages are of those energies' mean size.", "method": "Plane-wave PAW DFT. rev-vdW-DF2 made the structures and vibrations, from starts that learned potentials proposed, and r²SCAN+rVV10, optB88-vdW and RPBE are single points on those structures. optB88-vdW is close kin to rev-vdW-DF2, so their agreement shows little, and RPBE has no dispersion, so it binds large fragments too weakly. A star marks what is adsorbed. Each fragment is alone in its cell on a clean face, where a film that grows is crowded and rough. Energies are electronic, with no zero-point energy unless they say so. The slab is Al48Sc16, with its lowest 32 atoms held, in a cell of 1.16 nm² by 25 Å, with a dipole correction. Its k-mesh is 2×2 shifted for structures and 3×3 shifted for energies, which are extrapolated from a Gaussian smearing of 0.2 eV. Each energy had a search for lower electronic states. rev-vdW-DF2's also tested for a magnet, and the other methods have spin only where it found one. Free molecules and solids were relaxed in rev-vdW-DF2 too, in cells and meshes of their own, and each method has one cutoff for them and the slab. Atoms count as bonded within 1.22 times the sum of their covalent radii plus 0.1 Å, and hollows of different stacking aren't told apart. Wavenumbers are with the slab held still, so by the reduced mass the stretch of a bond to one of its atoms is too low, by up to about half where that atom is much the lighter.", "search": "The learned potential PET-MAD relaxed 112 starts, which were made by docking it at random sites. It then tried 64 changes to the lowest. Another learned potential relaxed 144 more starts. DFT relaxed 5 of the proposed structures.", "known_errors": ["Against 9 binding energies of H, O and small molecules on Ru, Rh and Ir, derived from measurements, the mean absolute error was 0.33 eV (29% of the mean size) in rev-vdW-DF2, 0.49 (43%) in r²SCAN+rVV10, 0.33 (29%) in optB88-vdW and 0.29 (25%) in RPBE. In rev-vdW-DF2, all of them were too strong. RPBE's error is mostly that of NH₃ and two alkanes, which it binds too weakly or not at all. In rev-vdW-DF2, 7 differences between them of over 0.2 eV (0.61 on average) were 25% off, and 100% had the right sign. So rev-vdW-DF2 missed our pass mark (0.2 eV and 25%, with differences under 50% off and 85% right in sign). Trends between faces are barely tested. No measured case had a halogen, a precursor or a large ligand, or was on Mo or a compound.", "In all 26 whole reactions that were checked against tabulated enthalpies (of metal halides, carbonyls and RuO₄), all four methods put the way from the gaseous precursor to the film too far uphill, by a mean 1.6 to 1.9 eV a molecule (47% to 57% of the mean size). Their spread doesn't show this error, and how it's shared among the steps is unknown.", "A random 75 early fragments were searched again, about three times as hard and from another seed. In rev-vdW-DF2 that found a state over 0.1 eV lower (3% of a mean formation energy) in 6 of them, by at most 0.8 eV. The larger ones among them had had about 50 to 65 starts on PET-MAD, where later ones have 112."], "first_starts_that_became_something_else_on_PET-MAD": {"AlI* + Br*": 5, "AlBr* + I*": 5, "Al* + Br* + I*": 3}, "formation_energy_eV": {"reaction": "Al(solid) + HBr(g) + HI(g) → AlBrI* + H2(g)", "rev-vdW-DF2": -3.37, "r²SCAN+rVV10": -3.5, "optB88-vdW": -3.58, "RPBE": -2.73, "range": "0.85 eV, 26% of their mean size (0.21 eV without RPBE)", "signs": "agree"}, "in_rev-vdW-DF2": {"bonded": "Al to 2 Al and 1 Sc; I to 1 Sc", "bonds_to_the_slab_Å": {"Al1–Al(s)": [2.65, 2.65], "Al1–Sc(s)": [2.99], "I3–Sc(s)": [3.02]}, "own_bonds_Å": {"Al1–Br2": 2.29, "Al1–I3": 2.67}, "bader_charge_e": -0.57, "bader_charges_e": {"Al1": 0.88, "Br2": -0.77, "I3": -0.69}, "work_function_eV": {"clean": 4.43, "with_it": 4.83}, "d_band_centre_of_the_bonded_atoms_when_clean_eV": 1.95, "largest_move_of_a_slab_atom_Å": 0.19, "wavenumbers_cm-1": "20 26 27 50 73 113 143 243 414", "poses_and_their_eV_above_it_on_the_structures_mesh": [["Al to 2 Al and 1 Sc; I to 1 Sc", 0.0], ["Al to 2 Al and 1 Sc; Br to 1 Sc", 0.0], ["Al to 2 Al and 1 Sc; I to 1 Sc", 0.02], ["Al to 2 Al and 1 Sc; Br to 1 Sc; I to 1 Sc", 0.02], ["Al to 2 Al and 1 Sc; Br to 1 Sc", 0.04]], "structure_Å": "Al1 0.00 0.00 2.00; Br2 0.00 -1.52 3.72; I3 -0.03 2.47 3.00; Sc(s) -0.01 2.22 -0.01; Al(s) -1.58 -0.26 -0.11; Al(s) 1.57 -0.26 -0.12"}, "run_times": ["a search for a fragment's poses with the learned potential PET-MAD (67 atoms): 230 s on 16 vCPUs (AMD EPYC).", "relaxations with a learned potential, and not DFT (67 atoms): 19 s on one shared H100.", "rev-vdW-DF2 relaxation of a slab, 6 runs (64 to 67 atoms): 17 to 70 s each on 16 vCPUs (AMD EPYC, Intel Xeon).", "rev-vdW-DF2 single point on a slab, with a search for lower electronic states, 4 runs (64 to 67 atoms): 14 to 152 s each on 16 vCPUs (AMD EPYC).", "r²SCAN+rVV10 single point on a slab, with a search for lower electronic states, 2 runs (64 to 67 atoms): 59 to 60 s each on 16 vCPUs (AMD EPYC).", "optB88-vdW single point on a slab, with a search for lower electronic states, 2 runs (64 to 67 atoms): 23 to 24 s each on 16 vCPUs (AMD EPYC).", "RPBE single point on a slab, with a search for lower electronic states, 2 runs (64 to 67 atoms): 12 to 22 s each on 16 vCPUs (AMD EPYC).", "rev-vdW-DF2 force constants of an adsorbate by finite differences in the DFT code (67 atoms): 197 s on 16 vCPUs (AMD EPYC)."]}